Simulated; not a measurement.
{"formula": "Na3AmF6", "space_group": "P2_1/c", "property": "relaxed structure and formation energy", "method": {"name": "r²SCAN", "program": "dft", "known_error": "On compounds of Pa to Cm in our tests, with or without rVV10, it missed over 50 measured formation enthalpies by 0.07 to 0.08 eV per atom and 147 volumes by 2.2% on average."}, "notes": ["DFT took every step of the relaxation. No distortion of lower symmetry was looked for, except any that an order of spins or orbitals brings, so the crystal may be unstable against one.", "The values with spin–orbit coupling rest on a further run, with no atom moved and the spins started along c. All the others leave it out. With Pa to Cm we haven't tested the coupling's effect on the formation energy against measurement, and it can differ much between functionals and between programs.", "The hull is built from a list of measured and predicted phases of these elements, in the same method. Most of those were relaxed by a learned potential and then loosely by DFT, which in a few left the potential's cell as it was.", "In our tests the cohesive energies of Th to Cm missed by up to 1 eV per atom.", "The density takes Am's mass number as 243.", "A label such as Na1 counts that element's sites, in the structure's order.", "The formation energy is relative to bcc Na, distorted double hcp Am (antiferromagnetic in r²SCAN, unlike the real metal) and F₂ molecules.", "Our list of phases has no other structure of this formula, so none was compared.", "Nearly all the compounds of Am from which the hull is built are copies of like elements' compounds, so a missing competing phase is likelier than usual.", "A partly filled 5f shell has several states in r²SCAN, and a calculation can end in one that is up to 0.1 eV per atom above the lowest, with another gap and another ranking of the magnetic orders. In our tests against measurement, r²SCAN bound trivalent americium too weakly, by about 0.8 eV for each Am atom, and tetravalent by 0.4. So it can make americium divalent where it really isn't.", "The moments on americium are the spins alone, without the orbital moment. In trivalent americium, the usual kind, the orbital moment cancels the spin, so americium may really have no moment.", "Americium has no stable isotope, so this crystal is radioactive.", "With spin–orbit coupling a gap in r²SCAN is usually too narrow, so it needn't be nearer the real one than the gap without.", "r²SCAN can choose the wrong magnetic order, or give one to a crystal that really has none."], "caution": "Some of these results are doubtful; see the notes after them.", "structure": {"cell": {"a": 5.792, "b": 5.919, "c": 9.953, "beta": 120.65}, "sites": [["Na", "2a", 0, 0, 0], ["Na", "4e", 0.2027, 0.0552, 0.7386], ["Am", "2d", 0.5, 0, 0.5], ["F", "4e", 0.1171, 0.1946, 0.4235], ["F", "4e", 0.204, 0.7073, 0.4059], ["F", "4e", 0.4233, 0.1103, 0.2577]], "relaxed_in": "r²SCAN", "before_relaxation": {"source": "a guess, made by putting other elements into a known structure and scaling its cell", "space_group": "P2_1/c", "cell": {"a": 6.211, "b": 6.38, "c": 10.569, "beta": 123.72}, "sites": [["Na", "2a", 0, 0, 0], ["Na", "4e", 0.2173, 0.0494, 0.7349], ["Am", "2d", 0.5, 0, 0.5], ["F", "4e", 0.1634, 0.1753, 0.4536], ["F", "4e", 0.2338, 0.7297, 0.414], ["F", "4e", 0.3996, 0.0761, 0.273]]}}, "values": {"formation_energy_eV_per_atom": -3.3, "energy_above_hull_meV_per_atom": 97, "cohesive_energy_eV_per_atom": 4.38, "band_gap_eV": 0.95, "gap_is_direct": true, "least_direct_gap_eV": 0.95, "density_g_per_cm3": 4.82, "volume_Å3_per_atom": 14.68, "magnetic_order": "ferromagnetic", "kind_of_order_is_decided_in_this_method": false, "net_moment_μB_per_formula_unit": 6.0, "formation_energy_with_spin_orbit_eV_per_atom": -3.313, "band_gap_with_spin_orbit_eV": 0.74, "dimensions_of_bonding": 3, "is_polar": false, "nearest_neighbours_Å": {"Na–F": 2.2, "Am–F": 2.26}, "neighbours": {"Na1": "6 F (2 at 2.20, 2 at 2.22 and 2 at 2.57 Å) [NaF₆ octahedron, uneven bonds, angles 80 to 100°]", "Na2": "7 F (6 at 2.27 to 2.60 and 1 at 3.03 Å) [1 more F at 3.57 Å]", "Am": "6 F (2 at 2.26, 2 at 2.28 and 2 at 2.31 Å) [AmF₆ octahedron, angles 81 to 99°]", "F1": "4 Na (2 at 2.20 to 2.27, 1 at 2.60 and 1 at 3.03 Å) and 1 Am at 2.26 Å", "F2": "3 Na (1 at 2.22, 1 at 2.27 and 1 at 2.48 Å) and 1 Am at 2.28 Å", "F3": "3 Na (1 at 2.31, 1 at 2.36 and 1 at 2.57 Å) and 1 Am at 2.31 Å"}, "shortest_distances_of_other_pairs_Å": {"Na–Na": 3.33, "Na–Am": 3.48}, "lowest_mixture_of_other_formulas": [{"formula": "NaAmF4", "space_group": "I4_1/amd", "share_of_atoms": 0.6, "formation_energy_eV_per_atom": -3.695, "structure_is_by_analogy": true}, {"formula": "NaF", "space_group": "Fm-3m", "share_of_atoms": 0.4, "formation_energy_eV_per_atom": -2.951, "structure_is_from": "the Materials Project"}], "energy_above_that_mixture_meV_per_atom": 97}, "notes_on_the_results": {"notes": ["The lowest orders that were compared lie within 1 meV per magnetic atom of each other, so in this method the crystal would order only below about 10 K, if at all, unless other pairs of spins couple more strongly.", "Through its 6 F, Na1 shares faces with 2 Na, edges with 2 Na, and corners with 4 Na (Na–F–Na 108 to 120°) and 6 Am. Through its 7 F, Na2 shares a face with 1 Na, edges with 4 Na and 3 Am, and corners with 6 Na and 1 Am. Through its 6 F, Am shares edges with 6 Na, and corners with 8 Na.", "The magnetic order is undecided, since the lowest states are too close to rank with confidence.", "The band gap is direct, at a point near k = (0.5, 0.29, 0). Both edges of the gap belong to the majority spin. The valence bands are as high at the zone-boundary point k = (0.5, 0.5, −0.5), to within 0.01 eV. The conduction bands are as low at the zone-boundary point k = (0.5, 0, 0), to within 0.01 eV. r²SCAN puts the filled 5f levels of americium too high and the empty ones too low, so the real gap may be much wider than r²SCAN's, as it was by 1.5 to 2 eV in our tests of three dioxides. Here k is in the reciprocal axes of the conventional cell."]}, "run_times": {"relaxation_and_ground_state": ["r²SCAN single point (20 atoms, 36 k-points, spin-polarised): 2.1 min on 4 vCPUs (Intel Xeon).", "r²SCAN single point, 21 runs (spin-polarised): from 18 s (20 atoms, 48 k-points, light settings) to 5.3 min (40 atoms, 80 k-points) on 16 vCPUs, summing to 21 min.", "r²SCAN relaxation, 2 runs (20 atoms, spin-polarised): 67 s (75 k-points, 2 steps) and 3.7 min (60 k-points, 12 steps) on 16 vCPUs (Intel Xeon).", "r²SCAN single point with band energies, 3 runs (20 atoms, spin-polarised): from 18 s (48 k-points, bands at 18 k-points) to 78 s (160 k-points, bands at 53 k-points) on 16 vCPUs (Intel Xeon), summing to 2.7 min.", "r²SCAN+SOC single point with band energies, 2 runs (20 atoms, 48 k-points): 2.0 min (bands at 18 k-points) and 5.7 min (with a search for the band edges over many further k-points) on 16 vCPUs.", "Together these used 9.9 vCPU-hours."]}}